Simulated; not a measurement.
{"formula": "Ca5Te4Se", "space_group": "Immm", "property": "Seebeck coefficient against doping and temperature", "of": {"carriers": "electrons"}, "method": {"name": "Boltzmann equation at a constant relaxation time, on HSE06's bands with spin–orbit coupling, as our own script fitted them to its levels and r²SCAN's", "program": "The DFT code and BoltzTraP2 26.3.1", "known_error": "In our only tests with gaps over 1 eV in r²SCAN, on three oxides and TiCoSb, whose gaps reach 2.2 eV, it fell short of all 14 measured coefficients, typically by a third. Our checks add no k-points between the lines that a note describes, so a value can occasionally be off by several times what they show, above all where many bands cross near an edge, as in a supercell."}, "notes": ["Each mass is that of one parabolic band with as many electrons and the same conductivity or Seebeck coefficient.", "The values without an axis are for grains of all orientations side by side.", "While one sign of carrier conducts, the coefficient depends on how the relaxation time changes with energy, and not on its length. The second set of values has scattering in proportion to the density of states, which in doped crystals missed measurements by more, nearly always falling short, and sometimes had the wrong sign.", "The highest power factor is sought among the dopings of 10¹⁷ to 10²¹ per cm³ that give the coefficient the carriers' own sign, and leave the Fermi level within 0.5 eV of the gap.", "Doping only moves the Fermi level in the static crystal's bands, which is crude at 10²¹ per cm³. Phonon drag and polarons are left out, and whether the crystal can be so doped or so heated isn't calculated.", "The remaining notes are on the crystal's structure and ground state.", "The gap in r²SCAN+rVV10 is typically 20 to 30% too narrow, by our tests.", "With spin–orbit coupling a gap in r²SCAN+rVV10 is usually too narrow, so it needn't be nearer the real one than the gap without."], "structure": {"cell": {"a": 4.417, "b": 6.276, "c": 22.169}, "sites": [["Ca", "2a", 0, 0, 0], ["Ca", "4i", 0, 0, 0.2018], ["Ca", "4i", 0, 0, 0.4077], ["Te", "4j", 0.5, 0, 0.0995], ["Te", "4j", 0.5, 0, 0.3034], ["Se", "2d", 0.5, 0, 0.5]], "relaxed_in": "r²SCAN+rVV10", "starting_structure": "a calculated one from the Alexandria database"}, "values": {"net_doping_per_cm3": [1e+18, 1e+19, 1e+20, 1e+21], "seebeck_coefficient_microvolt_per_K": {"300 K": [-480, -284, -111, -29], "600 K": [-568, -371, -184, -57], "900 K": [-623, -425, -233, -82]}, "seebeck_coefficient_with_scattering_by_density_of_states_microvolt_per_K": {"300 K": [-436, -243, -84, -14], "600 K": [-525, -328, -144, -31], "900 K": [-575, -377, -187, -48]}, "seebeck_coefficient_by_axis_microvolt_per_K": {"a": {"300 K": [-485, -289, -114, -28], "600 K": [-571, -373, -184, -56], "900 K": [-623, -425, -232, -81]}, "b": {"300 K": [-480, -285, -111, -28], "600 K": [-567, -370, -182, -56], "900 K": [-620, -422, -230, -82]}, "c": {"300 K": [-474, -278, -107, -30], "600 K": [-567, -370, -186, -59], "900 K": [-626, -428, -238, -84]}}, "conductivity_over_relaxation_time_1e18_per_ohm_m_s": {"300 K": [0.077, 0.76, 7.3, 65], "600 K": [0.073, 0.72, 7.1, 64], "900 K": [0.07, 0.7, 6.9, 63]}, "conductivity_over_relaxation_time_by_axis_1e18_per_ohm_m_s": {"a": {"300 K": [0.078, 0.78, 7.7, 67], "600 K": [0.076, 0.76, 7.5, 67], "900 K": [0.074, 0.74, 7.3, 66]}, "b": {"300 K": [0.083, 0.83, 7.9, 67], "600 K": [0.079, 0.78, 7.6, 66], "900 K": [0.075, 0.75, 7.4, 66]}, "c": {"300 K": [0.069, 0.68, 6.1, 60], "600 K": [0.063, 0.62, 6.0, 60], "900 K": [0.061, 0.61, 6.0, 59]}}, "undoped_seebeck_coefficient_microvolt_per_K": {"900 K": -302}, "undoped_seebeck_coefficient_with_scattering_by_density_of_states_microvolt_per_K": {"900 K": 65}, "undoped_seebeck_coefficient_by_axis_microvolt_per_K": {"a": {"900 K": -178}, "b": {"900 K": -364}, "c": {"900 K": -396}}, "undoped_conductivity_over_relaxation_time_1e18_per_ohm_m_s": {"900 K": 2e-05}, "undoped_conductivity_over_relaxation_time_by_axis_1e18_per_ohm_m_s": {"a": {"900 K": 2.2e-05}, "b": {"900 K": 2e-05}, "c": {"900 K": 1.6e-05}}, "undoped_carriers_of_each_sign_per_cm3": {"900 K": 170000000000000.0}, "fermi_level_above_the_conduction_band_bottom_eV": {"300 K": [-0.08, -0.02, 0.08, 0.38], "600 K": [-0.21, -0.09, 0.05, 0.37], "900 K": [-0.37, -0.19, 0.01, 0.36]}, "conductivity_mass_in_electron_masses": {"300 K": [0.37, 0.37, 0.39, 0.44], "600 K": [0.39, 0.39, 0.4, 0.44], "900 K": [0.4, 0.4, 0.41, 0.44]}, "seebeck_mass_in_electron_masses": {"300 K": [0.9, 0.9, 0.88, 0.95], "600 K": [0.89, 0.89, 0.9, 0.96], "900 K": [0.91, 0.91, 0.91, 0.96]}, "highest_power_factor_over_relaxation_time_1e10_W_per_m_K2_s": {"300 K": 9.3, "600 K": 26, "900 K": 47}, "doping_at_that_power_factor_per_cm3": {"300 K": 6e+19, "600 K": 2e+20, "900 K": 4e+20}, "seebeck_coefficient_at_that_power_factor_microvolt_per_K": {"300 K": -146, "600 K": -126, "900 K": -129}, "gap_of_these_bands_eV": 2.03}, "ground_state": {"method": "r²SCAN+rVV10", "program": "dft", "energy_above_hull_meV_per_atom": 17, "magnetic_order": "none"}, "notes_on_the_results": {"notes": ["The bands are r²SCAN's, corrected by a fit to HSE06's own levels at 36 k-points. Near the edges the fit misses a point that is left out of it by about 2 meV, on average.", "The bands have a gap of 2.03 eV, against a gap of 1.68 eV in r²SCAN with spin–orbit coupling.", "Within 0.3 eV of their bottom, the conduction bands have minima at the zone-boundary point k = (0.5, 0, 0.5) (2 valleys), at the zone-boundary point k = (0, 0, 1) (one valley) and at a point near k = (0.43, 0, 0) (2 valleys, 0.14 eV higher). Here k is in the reciprocal axes of the conventional cell. Valleys with a barrier of under 15 meV between them count as one. Where two bands cross, the interpolation can make the crossing look like a valley.", "The sums count the calculated bands' states within 1.2 eV of the band edges, with BoltzTraP2's limit on the Fermi function's argument (fd._FD_XMAX) set to 60. For the second set, our script finds the mean squared velocity at each energy in bins of 0.005 meV, on up to eight randomly shifted k-meshes.", "BoltzTraP2 interpolated the bands from 710 k-points that symmetry leaves distinct, and misses further points near the edges by about 1 meV. The crystal's lattice planes lie up to 11.1 Å apart, so each k-point near a band edge was put on a line of 16 across the zone, at right angles to those planes. As a check, the sums were repeated with lines of half as many, and with a Fourier series that is smoother from one line to the next, each time with other random shifts. That changes the given tables of Seebeck coefficients and conductivities by 2% or less, with a coefficient's size taken as at least 86 μV/K and at most 500.", "The undoped values hang on the gap, and the coefficient above all on the assumption that electrons and holes have the same relaxation time. At 900 K the two sets disagree even in its sign, so the bands alone don't settle it. At 900 K they hold only for a perfect crystal, since a real one's defects can outnumber so few carriers. At 300 and 600 K so few carriers cross the gap that they aren't given."]}, "run_times": {"this_property": ["r²SCAN single point, 2 runs (10 atoms): 10 s (25 k-points) and 24 s (120 k-points) on 4 vCPUs (AMD EPYC).", "r²SCAN single point with band energies, 2 runs (10 atoms, 25 k-points): 14 s (bands at 13 k-points) and 24 s (bands at 52 k-points) on 4 vCPUs (AMD EPYC).", "r²SCAN+SOC single point with band energies, 5 runs (10 atoms, 25 k-points): from 7 s (bands at 6 k-points) to 30 s (bands at 99 k-points) on 16 vCPUs, summing to 1.8 min.", "Gaussian-process model of a hybrid's correction to the bands, 3 runs: 1 s each on 4 vCPUs (AMD EPYC), summing to 3 s.", "HSE06+SOC single point with band energies, 2 runs (10 atoms, 15 k-points, light settings): 76 s (bands at 12 k-points) and 81 s (bands at 18 k-points) on 16 vCPUs (AMD EPYC).", "r²SCAN+SOC single point with band energies, 5 runs (10 atoms, 25 k-points, bands at 96 k-points): 35 to 69 s each on 16 vCPUs (Intel Xeon), summing to 4.1 min.", "BoltzTraP2, band interpolation and Boltzmann transport, 3 runs (10 atoms, 9 bands): from 12 s (378 irreducible k-points) to 17 s (710 irreducible k-points) on 4 vCPUs (Intel Xeon), summing to 43 s.", "BoltzTraP2, band interpolation and search for valleys (10 atoms, 9 bands, 236 irreducible k-points): 3 s on 4 vCPUs (Intel Xeon).", "Together these used 2.4 vCPU-hours."]}}